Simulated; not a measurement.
{"formula": "BaTi6O12", "space_group": "C2/m", "property": "magnetic ground state among collinear orders", "method": {"name": "r²SCAN+U (U = 1.4 eV on Ti)", "program": "dft", "known_error": "On oxides and halides with a U in our tests, it told rightly whether a magnet has a net moment or is an antiferromagnet in 158 of 184, missed measured ordered moments by 0.3 μB on average, and gave an order to 10 of 11 that really have none. Its competing phases and elements may have used one too. Put on one zero, their energies agreed within 0.13 meV per atom in nine of ten, but about one magnetic run in fifty ended in another state."}, "notes": ["The moments are spins alone, and a site's is that within a sphere whose radius is about 0.4 of its atom's shortest bond.", "A label such as Ti1 counts that element's sites, in the structure's order.", "A U can give moments to a compound with one d electron that really has none, as it does the metal SrVO₃, and VO₂, whose ions really pair."], "caution": "Some of these results are doubtful; see the notes after them.", "structure": {"cell": {"a": 14.219, "b": 8.905, "c": 9.98, "beta": 133.34}, "sites": [["Ba", "4g", 0, 0.2232, 0], ["Ti", "4i", 0.1632, 0, 0.8194], ["Ti", "4i", 0.3518, 0, 0.5215], ["Ti", "8j", 0.1459, 0.1602, 0.4775], ["Ti", "8j", 0.1638, 0.3398, 0.8151], ["O", "4i", 0.1498, 0, 0.6159], ["O", "4i", 0.1579, 0, 0.3468], ["O", "4i", 0.1977, 0, 0.0514], ["O", "4i", 0.464, 0, 0.2843], ["O", "8j", 0.0402, 0.1669, 0.7252], ["O", "8j", 0.1554, 0.3345, 0.6151], ["O", "8j", 0.1621, 0.3373, 0.3589], ["O", "8j", 0.2076, 0.3379, 0.0552]], "relaxed_in": "r²SCAN+U (U = 1.4 eV on Ti)", "starting_structure": "a calculated one from the Materials Project"}, "values": {"magnetic_order": "ferromagnetic", "kind_of_order_is_decided_in_this_method": false, "net_moment_μB_per_formula_unit": 2.0, "magnetisation_T": 0.1, "site_moments_μB": {"Ti1": 0.05, "Ti2": 0.05, "Ti3": 0.33, "Ti4": 0.33}, "list_of_orders": [{"order": "spins opposed in none of the Ti3–Ti3 pairs at 2.85 Å, all at 3.11 Å, none of the Ti4–Ti4 pairs at 3.13 Å and none of the Ti3–Ti4 pairs at 3.58 Å", "energy_meV_per_magnetic_atom": 0.0}, {"order": "parallel spins", "energy_meV_per_magnetic_atom": 0}, {"order": "spins opposed in none of the Ti3–Ti3 pairs at 2.85 Å, all at 3.11 Å, all of the Ti4–Ti4 pairs at 3.13 Å and none of the Ti3–Ti4 pairs at 3.58 Å", "energy_meV_per_magnetic_atom": 0.2}, {"order": "spins opposed in all of the Ti3–Ti3 pairs at 2.85 Å, none at 3.11 Å, none of the Ti4–Ti4 pairs at 3.13 Å and half of the Ti3–Ti4 pairs at 3.58 Å", "energy_meV_per_magnetic_atom": 61}]}, "ground_state": {"method": "r²SCAN+U", "program": "dft", "energy_above_hull_meV_per_atom": 0}, "notes_on_the_results": {"notes": ["By their coarse meshes of k-points, the list's energies can be several meV off.", "The magnetic order is undecided, since the lowest states are too close to rank with confidence. One of them has opposed spins and no net moment, and the values are for another.", "This is the lowest state found from 61 collinear starts. The list's distances and energies, per magnetic atom, are from rougher runs with fewer k-points, on the structure relaxed from parallel spins. In the rougher runs, an opposed order at +1.1 meV per magnetic atom has a gap in r²SCAN+U that is 0.13 eV wider than parallel spins'. The list leaves out further states, from +0.2 up. The atoms that count as magnetic here are 2/3 of the Ti."]}}